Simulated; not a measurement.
{"formula": "C17H15NO", "space_group": "P-1", "property": "Bader charges", "method": {"name": "r²SCAN+rVV10, with Bader's analysis of the density", "program": "our DFT code", "known_error": "In our tests on over 100 crystals, our DFT code's and VASP's mean charges of an element differed by 0.01 e in the median, and by about 0.3 e at most, in perchlorates, where our DFT code's match a calculation with all the electrons."}, "notes": ["Sites are numbered by element in the order of the structure's list, and are given only where an element's atoms differ by 0.05 e or more.", "A Bader charge is not an oxidation state: in a salt it's usually smaller, and in an alloy it also counts how the atoms share the space.", "Our own script averages the atoms' charges, and gives any maximum of the density on a bond between two like atoms of a non-metal or metalloid to those atoms.", "The remaining notes are on the crystal's structure and ground state.", "In a crystal of molecules, the gap in r²SCAN+rVV10 was typically 35 to 45% narrower than by G₀W₀ in our tests."], "values": {"mean_charges_e": {"C": 0.08, "H": 0.08, "O": -1.26, "N": -1.35}, "charges_of_unlike_sites_e": {"C1": -0.05, "C2": -0.02, "C3": 0.01, "C4": 0.05, "C5": 0.35, "C6": -0.03, "C7": -0.05, "C8": -0.04, "C9": -0.06, "C10": -0.01, "C11": -0.03, "C12": -0.05, "C13": 1.5, "C14": -0.05, "C15": -0.05, "C16": -0.06, "C17": -0.04, "H1": 0.06, "H2": 0.04, "H3": 0.04, "H4": 0.06, "H5": 0.06, "H6": 0.07, "H7": 0.06, "H8": 0.04, "H9": 0.52, "H10": 0.04, "H11": 0.05, "H12": 0.08, "H13": 0.06, "H14": 0.04, "H15": 0.05}, "mean_basin_volumes_Å3": {"C": 10.3, "H": 6.2, "O": 17.9, "N": 13.2}}, "structure": {"cell": {"a": 7.135, "b": 7.53, "c": 11.716, "alpha": 86.14, "beta": 76.63, "gamma": 84.79}, "sites": [["C", "2i", 0.0254, 0.4234, 0.3445], ["C", "2i", 0.0217, 0.9002, 0.7482], ["C", "2i", 0.0477, 0.6791, 0.06], ["C", "2i", 0.0576, 0.0685, 0.7953], ["C", "2i", 0.0682, 0.8497, 0.1153], ["C", "2i", 0.1543, 0.1316, 0.277], ["C", "2i", 0.1519, 0.6079, 0.6778], ["C", "2i", 0.1779, 0.2928, 0.3215], ["C", "2i", 0.1743, 0.767, 0.7243], ["C", "2i", 0.2414, 0.1454, 0.737], ["C", "2i", 0.2545, 0.6164, -0.0003], ["C", "2i", 0.2998, 0.1455, 0.614], ["C", "2i", 0.3634, 0.7809, 0.9906], ["C", "2i", 0.3615, 0.2186, 0.7976], ["C", "2i", 0.4151, 0.7066, 0.3844], ["C", "2i", 0.4699, 0.7067, 0.2626], ["C", "2i", 0.469, 0.2179, 0.5544], ["H", "2i", 0.0245, 0.4175, 0.8751], ["H", "2i", 0.042, 0.549, 0.3798], ["H", "2i", 0.0387, 0.2913, 1.006], ["H", "2i", 0.2105, 0.0882, 0.5648], ["H", "2i", 0.2735, 0.0297, 0.263], ["H", "2i", 0.2723, 0.508, 0.6589], ["H", "2i", 0.2701, 0.565, 0.913], ["H", "2i", 0.3164, 0.3159, 0.3386], ["H", "2i", 0.3047, 0.0221, 0.0707], ["H", "2i", 0.3124, 0.7905, 0.7423], ["H", "2i", 0.2834, 0.6499, 0.4321], ["H", "2i", 0.3186, 0.5122, 0.0522], ["H", "2i", 0.325, 0.2152, 0.8926], ["H", "2i", 0.3797, 0.6488, 0.2144], ["H", "2i", 0.512, 0.215, 0.4596], ["O", "2i", 0.4696, 0.2023, 0.0641], ["N", "2i", 0.2476, 0.9072, 0.0572]], "relaxed_in": "r²SCAN+rVV10", "starting_structure": "a measured one from the Crystallography Open Database"}, "ground_state": {"method": "r²SCAN+rVV10", "program": "our DFT code", "energy_above_hull_meV_per_atom": 156, "magnetic_order": "none"}, "notes_on_the_results": {"notes": ["The remaining notes are on the crystal's structure and ground state.", "Its volume ends 8% smaller than in the measured structure from which it began. The calculation leaves out thermal and zero-point expansion."]}, "run_times": {"this_property": ["Our DFT code, r²SCAN+rVV10 single point with Bader charges (68 atoms, 80 k-points): 67 s on 16 vCPUs (Intel Xeon)."]}}